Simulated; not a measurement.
{"formula": "In2Si2O7", "space_group": "C2/m", "property": "core-level shift in X-ray photoemission", "of": {"line": "Si 2p", "reference": "silicon, in space group 227"}, "method": {"name": "r²SCAN without spin–orbit coupling, with a core electron taken out of one atom in a supercell of 55 atoms, and the valence electrons relaxed (ΔSCF). Our own script subtracts the reference crystal's result", "program": "VASP 6.6.1, with our DFT code and pydefect 0.10.1 for a charged supercell's images", "known_error": "In our tests on 16 lines of oxides with a gap, 11 shifts were 0.4 to 1.5 eV above the measured ones, by 1.1 on average, and the others, which were Ti's and those of the narrow-gap Bi₂O₂Se, were up to 0.8 below them."}, "notes": ["The hole leaves the supercell charged. The screening part includes a correction of +0.74 eV for its periodic images, with the electrons' permittivity of 3.1 to 3.4 that our DFT code gives in r²SCAN.", "Where Si is bonded to oxygen or fluorine, as here, its line is less sure than usual. In our tests on oxides, a second code's shifts differed from VASP's by 0.3 to 0.5 eV.", "Counted from the valence band's top, as the known error's measurements of such crystals are too, a shift tells as much of that top as of the atom's charge. Counted from the Fermi level, as most spectra are, the line would lie higher by up to that top's real distance from the conduction band. The top is r²SCAN's, whose error differs between kinds of state, so a small shift between two crystals with unlike tops may be the functional's.", "The reference is counted from its valence band's top, so the shift is higher than it would be from its Fermi level, by up to its gap. The reference's hole is corrected for its periodic images, and that is subtracted with it.", "A positive shift is a higher binding energy than the reference's. The initial-state part is from the level's depth in the ground state, and the screening part is positive where the hole is screened less well than in the reference. Satellites, vibrations and surfaces are left out.", "The level's depth is from the crystal's own cell, and the screening part from two runs of the supercell with the same settings, with the hole and without. There the hole's atom is a species of its own, and the others may have softer PAW files.", "The reference was calculated at its measured structure.", "The remaining notes are on the crystal's structure and ground state.", "The gap in r²SCAN is typically 20 to 30% too narrow, by our tests."], "values": {"binding_energy_from_the_valence_band_top_eV": 99.34, "binding_energy_shift_eV": 0.55, "initial_state_part_eV": -1.65, "screening_part_eV": 2.2, "counted_from": "the valence band's top", "reference_counted_from": "the valence band's top"}, "structure": {"cell": {"a": 6.65, "b": 8.634, "c": 4.711, "beta": 102.82}, "sites": [["In", "4g", 0, 0.3078, 0], ["Si", "4i", 0.2201, 0, 0.4101], ["O", "2c", 0, 0, 0.5], ["O", "4i", 0.3897, 0, 0.7171], ["O", "8j", 0.2348, 0.1557, 0.2186]], "relaxed_in": "r²SCAN", "starting_structure": "a measured one from the Crystallography Open Database"}, "ground_state": {"method": "r²SCAN", "program": "our DFT code", "energy_above_hull_meV_per_atom": 0, "magnetic_order": "none"}, "run_times": {"this_property": ["Our DFT code, r²SCAN DFPT permittivity and Born charges with their ground state (11 atoms, 80 k-points, 80-point k-mesh for the density and further k-points of its own for the field's response): 10 s on 16 vCPUs (Intel Xeon).", "Our DFT code, r²SCAN DFPT permittivity and Born charges with their ground state (2 atoms, 9×9×9 k-mesh, 9×9×9 k-mesh for the density and further k-points of its own for the field's response): 3 s on 4 vCPUs (AMD EPYC).", "pydefect, image-charge correction, 2 runs: 1 to 2 s each on 4 vCPUs (AMD EPYC).", "Its runs, timed or not, include those on its reference."]}}